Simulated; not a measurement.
{"formula": "BaGeSi3O9", "space_group": "P-6c2", "property": "point defect", "of": {"defect": "Al on Si's site"}, "method": {"name": "HSE06 supercell at one k-point, with the atoms held where r²SCAN left them after a search in PBEsol, and corrected for its size", "program": "VASP 6.6.1, with our DFT code for the band gap and the permittivities, and pydefect 0.10.1 for the correction", "known_error": "Only two deep acceptors' levels were checked, which were 0.06 and 0.13 eV deeper than measured; it binds localised holes less deeply than our study in r²SCAN, by up to 2 eV in the widest gaps."}, "notes": ["Charges from +1 to −1 were calculated, in a supercell of 84 atoms whose images lie 9.6 Å apart. There, at one mean-value k-point, away from Γ, VASP relaxed ten defect structures with PBEsol, and then, with r²SCAN, the best at each charge that the defect held. A relaxation stops, often at its first step in the second functional, once it is predicted to gain under 4 meV more in the first or 8 meV in the second, and that gain is counted. One that runs out of steps may have up to 50 meV left. The size correction (after Kumagai and Oba) uses a static permittivity of 7.6 to 8.5 by axis.", "Only the nearest neighbours are listed, so longer bonds may be left out.", "The remaining notes are on the crystal's structure and ground state.", "The gap in r²SCAN is typically 20 to 30% too narrow, by our tests."], "caution": "Some of these results are doubtful; see the notes after them.", "values": {"host_band_gap_eV": 6.0, "stable_charges": [0, -1], "further_charges_may_be_stable": true, "transition_levels": [{"charges": "0/-1", "above_valence_band_eV": 1.08, "below_conduction_band_eV": 4.91}]}, "structure": {"cell": {"a": 6.599, "c": 9.572}, "sites": [["Ba", "2a", 0, 0, 0], ["Ge", "2c", "1/3", "2/3", 0], ["Si", "6k", 0.4529, 0.039, 0.25], ["O", "6k", 0.4075, 0.2635, 0.25], ["O", "12l", 0.1013, 0.4281, 0.1097]], "relaxed_in": "r²SCAN", "starting_structure": "a calculated one from the Materials Cloud three-dimensional crystals database, as copied in the data set Massive Atomic Diversity"}, "ground_state": {"method": "r²SCAN", "program": "our DFT code", "energy_above_hull_meV_per_atom": 0, "magnetic_order": "none"}, "notes_on_the_results": {"notes": ["VASP then ran HSE06 on two of the defect's structures and on the perfect cell, with the atoms held. Those are the states that were stable in r²SCAN or might become so, and the hybrid hasn't tested any other charge. The valence-band top is the perfect cell's highest level, moved by r²SCAN's step from its k-point to the true top, and the gap of 6.0 eV is HSE06's by our DFT code.", "As the Fermi level rises through the gap, the defect's charge goes from 0 to −1. (0/−1) lies 1.08 eV above the valence-band top and 4.91 eV below the conduction-band bottom. No positive state was found to be stable in the gap (but no starting structure put a second hole into the first one's distortion).", "Counting from the valence-band top, the study from r²SCAN's energies, in the same gap, has (0/−1) at 1.92 eV. That study's energy at a charge of 0 isn't plain r²SCAN's, whose self-interaction tends to spread a carrier. The trapped hole's energy is taken from its orbital, as calculated in the same structure without that carrier.", "At a charge of −1, it has 4 O at 1.71 to 1.77 Å, where Si had 4 O at 1.61 to 1.65 Å. At a charge of 0, with one unpaired electron and 71% of the atoms' spin on one O, it has 4 O at 1.70 to 1.78 Å, where Si had 4 O at 1.61 to 1.65 Å.", "With self-interaction taken out, the study in r²SCAN traps a hole 1.92 eV from the valence-band top, at a charge of 0. Methods can differ by half an eV or more on such a carrier, even on one structure.", "HSE06 often makes so wide a gap too narrow, by a few tenths of an eV or, in the widest, by over 2 eV, so levels may lie further from one edge or both than is given, and one just inside the true gap may be missed."]}, "run_times": {"this_property": ["Our DFT code, r²SCAN single point (28 atoms, 48 k-points): 13 s on 4 vCPUs (AMD EPYC).", "Our DFT code, HSE06 single point with band energies (28 atoms, 18 k-points, bands at 1 k-point): 77 s on 16 vCPUs (AMD EPYC).", "Our DFT code, r²SCAN single point with band energies (28 atoms, 75 k-points, bands at 4 k-points): 19 s on 4 vCPUs (AMD EPYC).", "Our DFT code, r²SCAN DFPT Γ-point phonons, permittivity and Born charges with their ground state (28 atoms, 48 k-points, further k-points of its own for the field's response): 85 s on 16 vCPUs (AMD EPYC).", "pydefect, finite-size charge corrections, 18 runs: 2 to 6 s each on 4 vCPUs, summing to 49 s.", "Its runs, timed or not, include those on the perfect crystal, and the semilocal search for the defect's structures."]}}